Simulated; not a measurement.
{"step": "N–H + H on an anion → bare N + H₂, in a cell of charge +1", "site": "a dangling bond on N, backed by three Ga", "place": "0.9 Å into the Al₀.₂₅Ga₀.₇₅N from interface 2, the N face, (000-1), of Al₀.₂₅Ga₀.₇₅N under Si₃N₄", "stack": "Si₃N₄ on the polar faces of Al₀.₂₅Ga₀.₇₅N", "series": ["the step X–H + H on an anion → bare X + H₂, in a cell of charge +1 (X is the site's own atom), at the dangling bonds in a stack of Si₃N₄ on the polar faces of Al₀.₂₅Ga₀.₇₅N", "X–H + H on an anion → bare X + H₂, in a cell of charge +1 (X is the site's own atom), at the dangling bond that H174 leaves in a stack of Si₃N₄ on the polar faces of Al₀.₂₅Ga₀.₇₅N, and in stacks of the same bonding, by the channel's share of Al"], "model": "The clean cell has 292 atoms and is 11.5 × 11.5 Å in the plane. It repeats 12 Å of Al₀.₂₅Ga₀.₇₅N and 11 Å of amorphous Si₃N₄, with no vacuum. In the plane the Al₀.₂₅Ga₀.₇₅N has r²SCAN's lattice constant of GaN (a = 3.184 Å). About a quarter of each plane's cations are Al, at random, but its band edges are an ordered alloy's. The film is one small network of about 3.0 g/cm³, which stands in for the glass. 10% of its atoms are H, which its band edges and permittivity leave out. Interface 1 has ten Ga–N and three Al–N bonds to the film. Interface 2 has seven N–Si bonds to the film, with three threefold N atoms left unbonded to it. Both faces' bonding was chosen by counting electrons, to fill every bond and to offset the crystal's polarisation. In r²SCAN the highest filled level, which lies mostly on N in the film, is 0.5 eV over the channel's valence edge. The cell has one twofold N atom, five fourfold N atoms and one fivefold Si atom. The cell has the bonds of a model of Si₃N₄ on the polar faces of GaN. That is one of 48 networks that were annealed by switching bonds under a model of springs, with 21 H atoms on chosen sorts of site. The learned potential PET-MAD relaxed the lowest, and r²SCAN chose among eight for a low energy, a clean gap, a small field in the channel and a usual density. The cell was aged until 47 anneals and pushes with PET-MAD proposed nothing that r²SCAN put 0.01 eV lower. r²SCAN then relaxed its atoms and its period. A real interface has many local structures, and this is only one.", "method": "Plane-wave PAW DFT in our DFT code, with waves that fade out about a cutoff of 510 eV and end at 561, the one k-point (¼, ¼, ¼) and 0.01 eV of Gaussian smearing. A model of springs sketched routes for this step, with its possible partners and the sides from which they meet. PET-MAD and another learned potential followed those, and proposed 4 routes. The meta-GGA r²SCAN took a single point at each one's top, and relaxed the ends of each, with all atoms free in a fixed lattice. It ran a climbing-image nudged elastic band of five inner images on 3 of them, and the one with about the lowest top is given, with a preference for the named bonds and for low ends. The values in the screened hybrid HSE06 and the double range-separated hybrid HISS are single points on r²SCAN's structures. A charge's periodic images are removed by this study's own solution of Komsa and Pasquarello's model for layered dielectrics. A band edge is the bulk's in the same functional, lined up by the potential in its layer. Every functional's start, top and end were solved with a search for lower electronic states. This is one step at one site of one model, and another mechanism can be lower. The energies have no vibrations, tunnelling or temperature.", "known_errors": "Against 10 measured activation energies of H₂'s reaction with dangling bonds and of the H's loss, with zero-point terms, HSE06 was 0.35 eV off on average (16% of their size). That missed our marks, but beat predicting no change between like cases. The others' mean misses were: HISS 0.36 eV (17%), r²SCAN 0.39 eV (18%). At the Si and Ge of a channel, its barriers counted from H₂ in the gas were on average 0.33 eV too low (21%), and its energies to free an H atom 0.48 eV too high (18%). Some of the measured barriers count from H₂ dissolved in the oxide, which could move that first error by 0.1 eV (6%) either way. Those are all in Si, SiGe, SiC or SiO₂, and no other material's, passivant's or step's energy was checked. This stack's HSE06 barrier for holes from Al₀.₂₅Ga₀.₇₅N into amorphous Si₃N₄, at its (0001) face, is 0.83 eV (19% of the latter layer's calculated gap) under one laboratory's measurement. This stack's HSE06 barrier for electrons from Al₀.₂₅Ga₀.₇₅N into amorphous Si₃N₄, at its (0001) face, is 0.70 eV (94%) over one laboratory's measurement. At the nitride's K centre (a dangling bond on Si with three N behind it), HSE06 had the neutral's spin on that Si, as measured, at 6 of 6 sites, and the measured negative U at 2 of 6 sites (with no value at 1). The mean of its two levels was 1.22 eV too low (27% of the gap). This is no independent check. In 162 cases drawn at random, a wider search from another seed found a top over 0.1 eV lower in r²SCAN for 11, by up to 1.05 eV (65% of its barrier). In 124 cases, VASP's r²SCAN barrier on the same structures differed by 0.01 eV on average (0.9%). A site alone was relaxed once from the clean stack's structure, with no search for lower forms. ", "notes": ["In r²SCAN the end lies under 0.03 eV below the top, and so is hardly a minimum.", "The hybrids' values are single points on r²SCAN's path.", "In HSE06 and r²SCAN the top has a hole in the stack's own bands, or on atoms further from the site. Its energy then may depend on this thin cell, so no barrier or reaction energy uses it.", "In HSE06 and r²SCAN the end has a hole in the stack's own bands, or on atoms further from the site. Its energy then may depend on this thin cell, so no barrier or reaction energy uses it.", "In HISS the top has spin or a change of bonds elsewhere in the stack. Its energy then depends on this thin cell, so no barrier or reaction energy uses it.", "In HISS the end has spin or a change of bonds elsewhere in the stack. Its energy then depends on this thin cell, so no barrier or reaction energy uses it."], "conventions": "The reaction energy is the end's less the start's. Each is this route's own local minimum, with the reactants or the products side by side, and their lowest form can lie well under it. Atoms keep their numbers in the clean stack, but for added ones and the site's own H, which follow those, and z runs across the layers. Each near atom is given in one periodic image, so a bond may cross the cell's edge. An IAO charge is an atom's charge in our DFT code's intrinsic atomic orbitals. This thin cell's gap is wider than the bulk's, so it can hold a carrier on atoms that it would leave in a thick layer.", "bonds_in_r²SCAN": {"broken": ["N13–H293", "N173–H294"], "formed": ["H293–H294"]}, "eV over the neutral dangling bond alone, H₂ in the gas and a hole at the valence edge of Al₀.₂₅Ga₀.₇₅N": {"start": {"HSE06": -5.59, "HISS": -6.19, "r²SCAN": -4.76}}, "paths": {"r²SCAN": {"note": "These energies are of the electronic state that the band followed. With the atoms unmoved, the search for lower states lowered the top by 0.26 eV and the end by 0.27 eV. Only the start, top and end were searched.", "distance_along_it_angstrom": [0.0, 0.89, 1.95, 2.93, 3.8, 4.79, 5.21], "uncorrected_energy_eV": [0.0, 0.22, 0.51, 3.65, 5.36, 5.42, 5.42], "lengths_angstrom": {"N13–H293": [1.02, 1.01, 1.01, 1.03, 1.7, 2.26, 2.5], "N173–H294": [1.01, 1.01, 1.03, 1.77, 2.5, 2.72, 2.77], "H293–H294": [2.02, 1.69, 1.79, 1.45, 0.8, 0.74, 0.74]}}}, "hydrogen's_vibrations_in_r²SCAN": {"moving_atoms_with_all_others_held": ["H293", "H294"], "harmonic_modes_per_cm": {"start": [499, 862, 993, 1167, 3382, 3427], "top": ["96i", 372, 504, 732, 776, 4278], "end": [268, 327, 525, 674, 774, 4349]}, "zero_point_energy_to_add_eV": {"barrier": {"H": -0.227, "D": -0.161}, "reverse_barrier": {"H": -0.016, "D": -0.011}, "reaction_energy": {"H": -0.212, "D": -0.15}}}, "electrons_in_HSE06": {"gap of Al₀.₂₅Ga₀.₇₅N, eV": 3.72, "start": {"iao_charges": {"H293": 0.29, "H294": 0.28, "N13": -0.82, "N173": -1.0}}, "top": {"iao_charges": {"H293": -0.01, "H294": 0.02, "N13": -0.62, "N173": -1.16}, "hirshfeld_spins": {"N13": 0.65, "N261": 0.33, "N281": 0.2}}, "end": {"iao_charges": {"H293": -0.01, "H294": 0.01, "N13": -0.62, "N173": -1.14}, "hirshfeld_spins": {"N13": -0.64, "N261": 0.33, "N281": 0.19}}}, "ends_in_r²SCAN": {"start": [{"atom": "H293", "bonds_angstrom": {"N13": 1.015}}, {"atom": "H294", "bonds_angstrom": {"N173": 1.012}}, {"atom": "N13", "bonds_angstrom": {"H293": 1.015, "Ga27": 1.939, "Ga26": 1.947, "Ga29": 1.961}, "bond_angles_degrees": [104.3, 105.4, 107.7, 110.3, 113.5, 114.6]}, {"atom": "N173", "bonds_angstrom": {"H294": 1.012, "Si204": 1.786, "Si230": 1.789}, "bond_angles_degrees": [111.0, 112.6, 135.8]}], "end": [{"atom": "H293", "bonds_angstrom": {"H294": 0.741}}, {"atom": "H294", "bonds_angstrom": {"H293": 0.741}}, {"atom": "N13", "bonds_angstrom": {"Ga27": 1.877, "Ga26": 1.878, "Ga29": 1.88}, "bond_angles_degrees": [111.5, 115.1, 116.2]}, {"atom": "N173", "bonds_angstrom": {"Si204": 1.704, "Si230": 1.707}, "bond_angles_degrees": [133.1]}]}, "near_atoms_in_r²SCAN_angstrom": {"start": {"H294": [2.39, 1.6, 0.62], "H293": [1.64, -0.15, 1.3], "H168": [-0.79, -1.13, 0.01], "H163": [-1.32, 0.6, 1.27], "N252": [1.21, -0.39, -2.29], "Si167": [-0.51, -2.52, 0.41], "Si230": [2.43, 0.03, -1.13], "N173": [1.9, 1.51, -0.26], "N271": [-1.39, 0.66, -2.27], "N11": [-1.34, 0.56, 2.29], "N13": [1.73, -0.13, 2.31], "Si212": [0.2, 0.86, -2.84], "N263": [-0.76, 2.9, -0.14], "Ga27": [0.4, 1.14, 2.93], "Si204": [0.91, 2.94, -0.66], "H161": [0.61, 2.85, 1.39], "N237": [0.37, 2.48, -2.22], "N246": [3.26, -1.22, -0.17], "Ga26": [1.26, -1.93, 2.87], "N14": [0.9, 2.93, 2.36], "N260": [3.63, 0.51, -2.22], "Ga29": [3.58, 0.36, 2.73], "H162": [4.14, 2.24, 1.19], "N183": [1.63, 4.52, -0.36], "N15": [3.99, 2.2, 2.2], "Al30": [2.68, 3.5, 2.7], "N44": [3.53, 0.36, 4.68]}, "top, those over 0.1 Å from the start": {"H294": [0.0, 0.0, 0.0], "H293": [0.54, 0.2, 0.48], "H168": [-1.11, -1.27, -0.02], "Si230": [2.46, 0.17, -1.01], "N173": [2.13, 1.68, -0.29], "Si204": [1.03, 2.92, -0.64], "H162": [3.9, 2.18, 1.18]}, "end, those over 0.1 Å from the start": {"H294": [-0.19, 0.15, -0.08], "H293": [0.37, 0.42, 0.33], "H168": [-1.07, -1.26, -0.01], "Si230": [2.46, 0.16, -1.02], "N173": [2.11, 1.66, -0.28], "Si204": [1.02, 2.92, -0.64], "H162": [3.9, 2.18, 1.18]}}, "other_routes_in_r²SCAN": ["Its end relaxed to quite another structure.", "Its top lies 1.93 eV under the given one's, and in it N173–H293 also forms and H293–H294 doesn't change as named.", "Its top lies 0.06 eV over the given one's."], "run_times": ["r²SCAN relaxation in our DFT code (292 atoms): 58 s on 16 vCPUs (AMD EPYC).", "r²SCAN single point with a search for lower states in our DFT code, 7 runs (291 to 293 atoms): 134 to 1,538 s each on 16 vCPUs (AMD EPYC, Intel Xeon).", "sketches of the reaction's routes from a model of springs: 4 s on 2 vCPUs (AMD EPYC).", "searches for saddles and their ends with a learned potential, and not DFT (293 atoms): 95 s on one shared H100.", "r²SCAN single point in our DFT code, 4 runs (293 atoms): 39 to 83 s each on 16 vCPUs (AMD EPYC, Intel Xeon).", "r²SCAN relaxation of a reaction's end in our DFT code, 9 runs (291 to 293 atoms): 76 to 492 s each on 16 vCPUs (AMD EPYC, Intel Xeon).", "search of the reaction's routes with the learned potential PET-MAD (293 atoms): 1,166 s on 16 vCPUs (AMD EPYC).", "r²SCAN elastic band in our DFT code, 3 runs (293 atoms): 1,314 to 1,456 s each on 16 vCPUs (AMD EPYC, Intel Xeon).", "HSE06 single point with a search for lower states in our DFT code, 7 runs (291 to 293 atoms): 32 to 241 s each on one H200.", "HISS single point with a search for lower states in our DFT code, 7 runs (291 to 293 atoms): 55 to 135 s each on one H200.", "r²SCAN displacements of hydrogen in our DFT code, 3 runs (293 atoms): 275 to 284 s each on 16 vCPUs (AMD EPYC)."]}